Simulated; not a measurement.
{"formula": "NiTeSe", "space_group": "Pmn2_1", "property": "Bader charges", "method": {"name": "r²SCAN, with Bader's analysis of the density", "program": "our DFT code", "known_error": "In our tests on over 100 crystals, our DFT code's and VASP's mean charges of an element differed by 0.01 e in the median, and by about 0.3 e at most, in perchlorates, where our DFT code's match a calculation with all the electrons."}, "notes": ["A Bader charge is not an oxidation state: in a salt it's usually smaller, and in an alloy it also counts how the atoms share the space.", "Our own script averages the atoms' charges, and gives any maximum of the density on a bond between two like atoms of a non-metal or metalloid to those atoms.", "Electrons between the atoms, as in an electride, count as an atom's unless the density has a maximum there.", "The values leave out spin–orbit coupling.", "The remaining notes are on the crystal's structure and ground state.", "A non-collinear magnetic order, of which none was calculated, may be lower."], "caution": "The crystal's structure or ground state is in some doubt; see the notes after the results.", "values": {"mean_charges_e": {"Ni": 0.43, "Te": 0.06, "Se": -0.49}, "mean_basin_volumes_Å3": {"Ni": 12.3, "Te": 26.8, "Se": 24.0}}, "structure": {"cell": {"a": 3.876, "b": 5.199, "c": 6.267}, "sites": [["Ni", "2a", 0, 0.2345, 0], ["Te", "2a", 0, 0.4526, 0.3785], ["Se", "2a", 0, 0.0467, 0.6249]], "relaxed_in": "r²SCAN", "starting_structure": "a calculated one from the Alexandria database"}, "ground_state": {"method": "r²SCAN", "program": "our DFT code", "energy_above_hull_meV_per_atom": 47, "magnetic_order": "antiferromagnetic"}, "notes_on_the_results": {"notes": ["The remaining notes are on the crystal's structure and ground state.", "Another structure of this formula, one from the Materials Project in space group P3m1, lies 39 meV per atom below the crystal.", "Only some starts reach its moments, and DFT often gives such a metal moments that the real one lacks, so this one's may not be real.", "In its magnetic order, a distortion strains the crystal by up to 0.5% and shifts atoms by up to 0.05 Å, which is averaged out in the structure that is given.", "The ground state's bands, in r²SCAN, touch or overlap only slightly, and that functional can close a real gap.", "Spin–orbit coupling takes the ground state's density of states at the Fermi level from 0.07 to 0.11 per eV per atom."]}, "run_times": {"this_property": ["Our DFT code, r²SCAN single point with Bader charges (12 atoms, 384 k-points, spin-polarised): 3.5 min on 16 vCPUs (Intel Xeon)."]}}